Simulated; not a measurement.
{"formula": "Nb2CoRh", "space_group": "P4/mmm", "property": "magnetocrystalline anisotropy and orbital moments", "method": {"name": "r²SCAN with spin–orbit coupling, in the projected form, by second variation, summed by tetrahedra", "program": "dft", "known_error": "On 20 ferromagnetic metals in our tests, given their measured structures and orders, it had the measured easy direction for 16 and the anisotropy constant within a factor of two for 10, but another order can reverse its sign. r²SCAN has no unique form for spins that can tilt. On 60 random magnets with small cells, in the DFT code but with smearing, older PAW data and coarser k-meshes, the spin–orbit part in its multicollinear form, which we trust less, differed from the projected form's by a median of 21%, and had the other sign for 6. In the projected form, second variation came within 10% of self-consistent runs for 56 of the 58 of those that had both."}, "notes": ["In the calculated order, spins are opposed in all of the Co–Co pairs at 3.71 Å and in none at 4.03 Å. The real crystal's pattern can be another.", "The anisotropy is for 0 K, and includes the dipolar energy. We haven't tested the orbital moments against measurements.", "The remaining notes are on the crystal's structure and ground state.", "r²SCAN puts the magnetic metals Cr, Fe and Co too low in energy beside many of their compounds, so one that has been made can seem unstable, most of all where that element is among its competing phases.", "r²SCAN can give a metal moments that are too large, or that the real one lacks, and can choose the wrong order."], "values": {"anisotropy_constant_MJ_per_m3": 0.19, "anisotropy_energy_meV_per_magnetic_atom": 0.073, "easy_axis": "c", "direction_is_clear_of_the_k_point_error": true, "orbital_moments_μB": {"spins along c": {"Co": 0.059, "Rh": 0.017}, "spins along a": {"Co": 0.062, "Rh": 0.011}}}, "structure": {"cell": {"a": 4.026, "c": 3.713}, "sites": [["Nb", "2e", 0, 0.5, 0.5], ["Co", "1a", 0, 0, 0], ["Rh", "1c", 0.5, 0.5, 0]], "relaxed_in": "r²SCAN", "starting_structure": "a calculated one from the Alexandria database"}, "ground_state": {"method": "r²SCAN", "program": "dft", "energy_above_hull_meV_per_atom": 70, "magnetic_order": "antiferromagnetic"}, "notes_on_the_results": {"notes": ["Spin–orbit coupling is added to the collinear state by second variation. In r²SCAN the spin moments within atomic spheres are Co ±1.46, Rh ±0.13 μB.", "The easy axis is c. Spins at right angles to it, along a, cost 0.073 meV per magnetic atom more, so K = 0.195 MJ/m³, to within about 0.023 from the k-points and how they are summed.", "In meV per magnetic atom, the energy along a less that along c is made of +0.079 from spin–orbit coupling in second variation with smearing, +0.000 from removing the smearing and −0.006 from the dipolar fields between the atoms (without a sample's shape). Half the change in each element's spin–orbit energy is Nb −0.006, Co +0.061, Rh +0.027. That splits what two elements cause together equally between them, and would add up to the first part if second order were exact.", "Orbital moments are means over a site's atoms, projected on orthogonalised (Löwdin) atomic orbitals, in second variation, and positive where parallel to the atom's spin.", "The dipolar part is summed over the spin density of the run without spin–orbit coupling. It leaves out each atom's field on itself, taking an atom to be all the points that lie nearest to it. With touching spheres as the atoms, it would be −0.007 meV per magnetic atom, in place of −0.006.", "In its projected form, r²SCAN sees the spin density only along the direction that is being tested, so a tilt of the spins away from that direction has no exchange field.", "The finest k-mesh has 3,240 points. The directions' energies are summed on it by tetrahedra, which have no smearing but converge more slowly with the k-mesh. The density, the spin and orbital moments and the elements' shares have a Gaussian smearing of 0.1 eV. The PAW data and the cutoff, of 561 eV, are the defaults of the DFT code."]}, "run_times": {"this_property": ["r²SCAN single point (8 atoms, 405 k-points, spin-polarised): 39 s on 4 vCPUs (Intel Xeon).", "NumPy and SciPy, dipolar sum over the spin density: 8 s on 4 vCPUs (Intel Xeon).", "r²SCAN single point with force-theorem magnetic anisotropy, continued from the converged state (8 atoms, 405 k-points, 3,240-point k-mesh for the non-self-consistent bands, spin-polarised): 6.1 min on 4 vCPUs (Intel Xeon).", "Together these used 28 vCPU-minutes."]}}